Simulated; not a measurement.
{"formula": "Ag2PdAuCl6", "space_group": "P1", "property": "relaxed structure and formation energy", "method": {"name": "r²SCAN+rVV10", "program": "dft"}, "notes": ["A learned potential took the relaxation's first steps, and DFT finished it. No distortion of lower symmetry was looked for, except any that an order of spins or orbitals brings, so the crystal may be unstable against one.", "The values with spin–orbit coupling rest on a further run, with no atom moved and the spins started along c. All the others leave it out.", "The hull is built from a list of measured and predicted phases of these elements, in the same method. Most of those were relaxed by a learned potential and then loosely by DFT, which in a few left the potential's cell as it was.", "In our tests the cohesive energies of 22 transition metals missed by 0.4 eV per atom on average, and a compound carries its elements' errors in proportion.", "A label such as Ag1 counts that element's sites, in the structure's order.", "Our list of phases has no other structure of this formula, so none was compared.", "Its gap is called direct or indirect in the zone of the magnetic cell, which is twice as large as the crystal's primitive cell and folds its bands.", "Without a U, the gap in r²SCAN+rVV10 of a compound with moments on an open d shell can be several times too narrow.", "r²SCAN+rVV10 can choose the wrong magnetic order, or give one to a crystal that really has none."], "caution": "Some of these results are doubtful; see the notes after them.", "structure": {"cell": {"a": 6.132, "b": 6.522, "c": 7.189, "alpha": 74.38, "beta": 68.65, "gamma": 62.32}, "sites": [["Ag", "1a", 0, 0, 0], ["Ag", "1a", 0.2017, 0.4142, 0.4968], ["Pd", "1a", 0.4801, 0.2345, 0.969], ["Au", "1a", 0.4712, 0.737, 0.4768], ["Cl", "1a", 0.0697, 0.7605, 0.7053], ["Cl", "1a", 0.2433, 0.075, 0.2504], ["Cl", "1a", 0.3912, 0.0788, 0.7646], ["Cl", "1a", 0.5857, 0.3824, 0.166], ["Cl", "1a", 0.716, 0.391, 0.689], ["Cl", "1a", 0.8882, 0.69, 0.2657]], "relaxed_in": "r²SCAN+rVV10", "before_relaxation": {"source": "a calculated one from the Alexandria database", "space_group": "P1", "cell": {"a": 6.249, "b": 6.96, "c": 7.309, "alpha": 75.25, "beta": 66.4, "gamma": 64.23}, "sites": [["Ag", "1a", 0, 0, 0], ["Ag", "1a", 0.1821, 0.4503, 0.5006], ["Pd", "1a", 0.4823, 0.2453, 0.9675], ["Au", "1a", 0.4802, 0.7501, 0.4691], ["Cl", "1a", 0.0664, 0.7945, 0.6935], ["Cl", "1a", 0.2745, 0.0541, 0.2357], ["Cl", "1a", 0.3572, 0.1409, 0.758], ["Cl", "1a", 0.602, 0.3474, 0.1797], ["Cl", "1a", 0.688, 0.439, 0.6997], ["Cl", "1a", 0.9065, 0.6878, 0.2608]]}}, "values": {"formation_energy_eV_per_atom": -0.565, "energy_above_hull_meV_per_atom": 58, "cohesive_energy_eV_per_atom": 2.81, "band_gap_eV": 0.5, "gap_is_direct": false, "least_direct_gap_eV": 0.56, "density_g_per_cm3": 5.16, "volume_Å3_per_atom": 23.54, "magnetic_order": "antiferromagnetic", "kind_of_order_is_decided_in_this_method": false, "net_moment_μB_per_formula_unit": 0.0, "formation_energy_with_spin_orbit_eV_per_atom": -0.563, "band_gap_with_spin_orbit_eV": 0.49, "dimensions_of_bonding": 3, "is_polar": true, "nearest_neighbours_Å": {"Pd–Cl": 2.31, "Au–Cl": 2.37, "Ag–Cl": 2.54}, "neighbours": {"Ag1": "6 Cl at 2.54 to 3.19 Å and 1 Pd at 2.89 Å [distorted AgCl₆ trigonal prism]", "Ag2": "6 Cl at 2.62 to 3.06 Å and 1 Au at 3.17 Å [AgCl₆ octahedron, uneven bonds, angles 71 to 114°]", "Pd": "4 Cl (2 at 2.31, 1 at 2.32 and 1 at 2.33 Å) and 1 Ag at 2.89 Å [PdCl₄ square]", "Au": "5 Cl (4 at 2.37 to 2.52 and 1 at 3.20 Å) and 1 Ag at 3.17 Å [AuCl₄ square, angles 83 to 95°; 1 more Cl at 3.31 Å]", "Cl1 and Cl6": "1 Au at 2.37 Å and 2 Ag at 2.54 to 2.76 Å", "Cl2 and Cl5": "1 Pd at 2.31 to 2.33 Å, 1 Au at 2.51 to 2.52 Å (Pd–Cl–Au 117 to 119°) and 2 Ag at 2.85 to 3.19 Å", "Cl3": "1 Pd at 2.32 Å, 2 Ag at 2.57 and 2.62 Å and 1 Au at 3.20 Å", "Cl4": "1 Pd at 2.31 Å and 2 Ag at 2.64 and 2.76 Å"}, "lowest_mixture_of_other_formulas": [{"formula": "AgAuCl4", "space_group": "C2/c", "share_of_atoms": 0.4, "formation_energy_eV_per_atom": -0.574, "structure_is_from": "the Materials Project"}, {"formula": "PdCl2", "space_group": "P2_1/c", "share_of_atoms": 0.3, "formation_energy_eV_per_atom": -0.712, "structure_is_from": "the Materials Project"}, {"formula": "AgCl", "space_group": "Fm-3m", "share_of_atoms": 0.267, "formation_energy_eV_per_atom": -0.673, "structure_is_from": "the Materials Project"}, {"formula": "Au", "share_of_atoms": 0.033}], "energy_above_that_mixture_meV_per_atom": 58}, "notes_on_the_results": {"notes": ["Through its 6 Cl, Ag1 shares edges with 1 Ag, 2 Pd and 1 Au, and corners with 4 Ag (Ag–Cl–Ag 119 to 162°) and 3 Au. Through its 6 Cl, Ag2 shares edges with 1 Ag, 1 Pd and 2 Au, and corners with 4 Ag (Ag–Cl–Ag 119 to 162°), 2 Pd and 1 Au. Through its 4 Cl, Pd shares edges with 3 Ag, and corners with 2 Ag and 3 Au. Through its 5 Cl, Au shares edges with 3 Ag, and corners with 4 Ag and 3 Pd.", "The formation energy is relative to fcc Ag, fcc Pd (ferromagnetic in r²SCAN+rVV10, unlike the real metal; the moments lower that metal by about 10 meV per Pd atom), fcc Au and Cl₂ molecules.", "The magnetic order is undecided, since the lowest states are too close to rank with confidence.", "The gap depends on the order: in r²SCAN+rVV10 and on the same k-points, another state, with a net moment of 1.0 μB per formula unit, has a gap that is 0.09 eV narrower."], "on_the_method": {"known_error": "On compounds with a large volume per atom in our tests, it missed measured formation enthalpies by 0.06 eV per atom and volumes by 1.7% on average. Its competing phases and elements may have used any of our builds. Put on one zero, their energies agreed within 0.13 meV per atom in nine of ten, but about one magnetic run in fifty ended in another state."}}, "run_times": {"relaxation_and_ground_state": ["The learned potential PET-MAD, first guess at the structure, which DFT may not use (10 atoms): 17 s on 4 vCPUs (AMD EPYC).", "r²SCAN+rVV10 single point, 21 runs (spin-polarised): from 5 s (10 atoms, 80 k-points, light settings) to 57 s (20 atoms, 72 k-points, light settings) on 16 vCPUs, summing to 9.3 min.", "r²SCAN+rVV10 single point (10 atoms, 80 k-points, light settings): 32 s on 4 vCPUs (Intel Xeon).", "r²SCAN+rVV10 relaxation (10 atoms, 80 k-points, spin-polarised, 9 steps): 59 s on 16 vCPUs (Intel Xeon).", "r²SCAN+rVV10 single point with band energies, 3 runs (20 atoms, spin-polarised): from 35 s (24 k-points, bands at 12 k-points) to 97 s (90 k-points, bands at 29 k-points) on 16 vCPUs, summing to 3.3 min.", "r²SCAN+rVV10+SOC single point with band energies (20 atoms, 24 k-points, bands at 12 k-points): 2.3 min on 16 vCPUs (Intel Xeon).", "Together these used 4.3 vCPU-hours."]}}